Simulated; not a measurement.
{"formula": "Ti4VFe3", "space_group": "P4/mmm", "property": "Bader charges", "method": {"name": "r²SCAN, with Bader's analysis of the density", "program": "our DFT code", "known_error": "In our tests on over 100 crystals, our DFT code's and VASP's mean charges of an element differed by 0.01 e in the median, and by about 0.3 e at most, in perchlorates, where our DFT code's match a calculation with all the electrons."}, "notes": ["Sites are numbered by element in the order of the structure's list, and are given only where an element's atoms differ by 0.05 e or more.", "A Bader charge is not an oxidation state: in a salt it's usually smaller, and in an alloy it also counts how the atoms share the space.", "Our own script averages the atoms' charges, and gives any maximum of the density on a bond between two like atoms of a non-metal or metalloid to those atoms.", "Electrons between the atoms, as in an electride, count as an atom's unless the density has a maximum there.", "The remaining notes are on the crystal's structure and ground state.", "r²SCAN puts the magnetic metals Cr, Fe and Co too low in energy beside many of their compounds, so one that has been made can seem unstable, most of all where that element is among its competing phases.", "r²SCAN can give a metal moments that are too large, or that the real one lacks, and can choose the wrong order."], "values": {"mean_charges_e": {"Ti": 1.18, "V": -0.53, "Fe": -1.4}, "charges_of_unlike_sites_e": {"Ti1": 1.05, "Ti2": 1.31, "Fe1": -1.33, "Fe2": -1.43}, "mean_basin_volumes_Å3": {"Ti": 10.1, "V": 16.8, "Fe": 16.8}}, "structure": {"cell": {"a": 2.974, "c": 12.168}, "sites": [["Ti", "2g", 0, 0, 0.1398], ["Ti", "2g", 0, 0, 0.3799], ["V", "1c", 0.5, 0.5, 0], ["Fe", "1d", 0.5, 0.5, 0.5], ["Fe", "2h", 0.5, 0.5, 0.2592]], "relaxed_in": "r²SCAN", "starting_structure": "a calculated one from the Alexandria database"}, "ground_state": {"method": "r²SCAN", "program": "our DFT code", "energy_above_hull_meV_per_atom": 14, "magnetic_order": "antiferromagnetic"}, "run_times": {"this_property": ["Our DFT code, r²SCAN single point with Bader charges (16 atoms, 392 k-points, spin-polarised): 65 s on 16 vCPUs (AMD EPYC)."]}}